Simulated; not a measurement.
{"formula": "La3FeAl3Ge2", "space_group": "P-62m", "property": "electric field gradients and quadrupole couplings", "method": {"name": "r²SCAN", "program": "dft", "known_error": "In our tests on 74 crystals, none a known magnet or with a U, 83 quadrupole couplings lay typically 10% from the measured ones, but small ones can be far off, and in four salts with nearly degenerate d orbitals Fe's Mössbauer splittings were mostly 1.6 to 3 times too large."}, "notes": ["The gradients are for atoms at rest. Vzz is the tensor's principal value of largest size. A coupling is the size of eQVzz/h, for the isotope's tabulated quadrupole moment Q (Stone, IAEA, INDC(NDS)-0833, 2021).", "The gradients are those of the magnetic state, whose order, uneven filling of the orbitals or slight distortion can give a site a gradient or an asymmetry that the structure's symmetry forbids. Where it makes a site's atoms differ, the largest is given. An NQR line leaves out the hyperfine field of that order, which would split it.", "The remaining notes are on the crystal's structure and ground state.", "r²SCAN puts the magnetic metals Cr, Fe and Co too low in energy beside many of their compounds, so one that has been made can seem unstable, most of all where that element is among its competing phases.", "r²SCAN can give a metal moments that are too large, or that the real one lacks, and can choose the wrong order."], "caution": "Some of these results are doubtful; see the notes after them.", "values": {"sites": {"La": {"Vzz_1e21_V_per_m2": 6.12, "asymmetry": 0.62, "isotope": "139La", "quadrupole_coupling_size_MHz": 30.5, "highest_NQR_line_MHz": 6.27}, "Fe": {"Vzz_1e21_V_per_m2": -5.56, "asymmetry": 0.0}, "Al": {"Vzz_1e21_V_per_m2": -2.23, "asymmetry": 0.1, "Vzz_axis": "along c", "isotope": "27Al", "quadrupole_coupling_size_MHz": 7.9, "highest_NQR_line_MHz": 2.36}, "Ge": {"Vzz_1e21_V_per_m2": -11.9, "asymmetry": 0.0, "isotope": "73Ge", "quadrupole_coupling_size_MHz": 56.3, "highest_NQR_line_MHz": 9.38}}}, "structure": {"cell": {"a": 7.311, "c": 4.377}, "sites": [["La", "3f", 0.4056, 0, 0], ["Fe", "1a", 0, 0, 0], ["Al", "3g", 0.7821, 0, 0.5], ["Ge", "2d", "1/3", "2/3", 0.5]], "relaxed_in": "r²SCAN", "starting_structure": "a calculated one from the Alexandria database"}, "ground_state": {"method": "r²SCAN", "program": "dft", "energy_above_hull_meV_per_atom": 66, "magnetic_order": "antiferromagnetic"}, "notes_on_the_results": {"notes": ["By Löwdin's projections, Al's p orbital along the axis of Vzz holds 0.87 electrons, and the two across it 0.67 each on average. These counts move charge from anions to cations, so they compare only between sites with like neighbours, and to about 0.03 electron. In our tests such counts followed large changes of a gradient, but not always those of about 10%.", "At La, Fe and Ge, a coarser mesh of k-points may change the gradient by up to a quarter, or by 0.04 × 10²¹ V/m² where it is small."]}, "run_times": {"this_property": ["r²SCAN single point with electric field gradients, 2 runs (18 atoms, spin-polarised): 37 s (294 k-points) and 49 s (648 k-points) on 16 vCPUs (AMD EPYC).", "r²SCAN single point (18 atoms, 294 k-points, spin-polarised): 43 s on 16 vCPUs (AMD EPYC).", "Together these used 34 vCPU-minutes."]}}